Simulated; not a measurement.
{"material": "amorphous SiO₂/largely crystalline HfO₂ with an oxide layer of 50% Sm and 50% V", "family": "dipole layers between amorphous silica and largely crystalline hafnia", "design": {"dopant": "Sm", "codopant": "V", "share": 50}, "added_cations_1e14_per_cm2": {"Sm": 3.63, "V": 3.63}, "method": "Learned potentials made this structure. NEP89 quenched the two films, and PET-MAD relaxed them, and then, with every mass set to 25 u, melted the middle of the stack at 5000 K, held it at 3200 K for 4.5 ps, cooled it to 1400 K in 9 ps and then to 100 K, and relaxed it. r²SCAN in our DFT code at 500 eV (PAW, Γ point, dipole correction) then relaxed it for up to 12 steps, towards 0.12 eV/Å. Atoms tagged 0 stayed where the potentials put them, and those tagged 2 moved as one body. The undoped stacks' and crystalline oxides' values were calculated beforehand in our DFT code, with the same PAW files. A threshold shift is the vacuum step of a blank, which is the same stack with a layer of HfO₂, less this stack's. The learned potential is poor for open 4f shells, so it melted Y in place of Sm, and only the DFT relaxation tells the two apart. There Sm is trivalent, with its 4f electrons held in the core, so their levels are left out of the gap.", "check_against_measurements": "This method missed its check: for six elements, differences between mean shifts were 0.32 V off, where 0.25 was allowed and predicting no change gives 0.44. That supports a large change's direction, and not its size. The other quantities are unchecked. No measured shift was compared for Sm. No measured shift was compared for V.", "limits": "There is no silicon channel, gate metal or fixed charge, and the layer was put at the interface by hand. The potentials have no explicit long-range electrostatics. PET-MAD's energies favour large dipoles more than r²SCAN's do, so it probably exaggerates differences between layers. The slab's free faces can set its gap. The melt's height is fixed by an assumed volume for each oxide, which the added thickness mostly repeats.", "note": "This is one small glass. Its step scatters from glass to glass by 0.6 to 1.2 V, depending on the layer, so only the mean of many is a prediction. A state's shares are as our DFT code divides it among the atoms, and another division would give other shares.", "caution": "Some of these results are doubtful; see the notes after them.", "zero_of_the_shifts": "The blank only adds HfO₂ to HfO₂, which should shift nothing, yet its vacuum step lies 0.26 ± 0.05 V from that of the stack with no layer, for an unknown cause. So the zero of these shifts is unsure by about that much, and those from the blank were mostly more negative than the measured ones. This layer's mean shift is negative from the blank and positive from the stack with no layer, so the calculation doesn't show which way it moves a threshold.", "threshold_shift_of_all_cells_V": {"mean": -0.241, "standard_error": 0.066, "cells": 127, "mean_from_the_stack_with_no_layer": 0.026}, "r2SCAN": {"vacuum_step_hafnia_less_silica_eV": -1.174, "slab_gap_eV": 1.771, "highest_filled_state_shares": {"O": 0.95, "Si": 0.0, "Hf": 0.05, "V": 0.0, "Sm": 0.0}, "lowest_empty_state_shares": {"O": 0.24, "Si": 0.0, "Hf": 0.02, "V": 0.74, "Sm": 0.0}, "threshold_shift_V": 0.426, "largest_force_left_eV_per_angstrom": 0.083, "dopants": {"Sm": {"effective_coordination_number": 4.94, "oxygen_bond_angstrom": 2.317, "share_of_its_oxygens_on_Si": 0.5, "share_of_its_oxygens_on_Hf": 0.36}, "V": {"effective_coordination_number": 3.72, "oxygen_bond_angstrom": 1.718, "share_of_its_oxygens_on_Si": 0.25, "share_of_its_oxygens_on_Hf": 0.44}}, "Si_O_Si_bridges": 43, "oxygens_on_one_Si": 10, "O_O_bonds": 0}, "structure_from_the_learned_potentials": {"cell_angstrom": [10.5, 10.5, 29.0], "elements": "O Si Si O Si Si O O O O O O O O Si Si O Si O O Si O Si O O O O O O O O O Si Si Si Si O Si O O O O O O O O O Si Si Si O O Si O Si Si Si O O Si O Si O O O O O O O O Si O O O O Hf O Hf Hf O O Hf O O Hf O O O O O O O O O Hf O O O O Hf Hf O Hf Hf Hf O O Hf O Hf O O Hf Hf Hf O Hf O Hf Hf O Hf O O O O O O O O O O O O Hf O O Hf O O Hf Hf O O V O O O V O V O O O O O Sm O O O Sm Sm O Sm O O O V", "tags": "001111010100100111101010100001111000001110011111100001000101111000001001212112212111211222221112121212211222212222211212111111122121111222211212111111111111111111111111", "positions_angstrom": [[3.792, 8.636, 7.426], [7.759, 6.128, 5.692], [9.903, 1.321, 9.315], [5.828, 9.366, 12.02], [0.072, 8.772, 8.765], [2.374, 9.257, 10.826], [2.529, 9.743, 5.496], [3.981, 4.998, 9.598], [0.84, 8.974, 7.3], [9.672, 7.392, 8.758], [9.82, 1.981, 7.828], [0.315, 0.647, 5.808], [1.236, 8.555, 9.902], [5.934, 2.507, 5.402], [5.158, 8.145, 8.167], [6.193, 0.451, 11.817], [8.854, 2.425, 10.294], [3.172, 1.139, 8.885], [5.108, 1.352, 12.547], [5.305, 6.587, 7.784], [1.185, 0.173, 13.426], [7.894, 6.068, 7.304], [6.74, 5.646, 12.448], [7.062, 10.428, 5.356], [6.496, 3.133, 9.362], [6.581, 5.103, 5.244], [7.075, 1.338, 7.554], [5.059, 8.904, 5.119], [7.426, 7.683, 5.284], [5.312, 8.441, 9.692], [3.481, 8.128, 11.411], [6.318, 0.727, 10.187], [7.785, 3.703, 10.138], [0.003, 4.905, 5.831], [1.467, 10.311, 6.581], [2.9, 5.617, 5.626], [6.392, 8.9, 7.424], [5.436, 4.038, 5.71], [3.732, 3.916, 12.041], [7.325, 4.393, 11.564], [7.671, 0.664, 12.544], [0.161, 3.307, 5.678], [8.515, 2.015, 5.505], [1.618, 1.733, 13.181], [1.661, 9.815, 12.144], [0.647, 1.541, 10.264], [3.083, 2.525, 9.72], [8.57, 0.603, 13.888], [6.095, 1.614, 8.827], [7.073, 1.446, 5.936], [10.377, 5.223, 7.43], [4.625, 1.343, 8.134], [3.629, 8.592, 5.79], [8.666, 4.902, 9.473], [6.535, 8.962, 5.785], [9.963, 1.967, 6.208], [4.356, 5.309, 8.049], [3.588, 7.786, 16.765], [9.2, 5.596, 5.11], [3.128, 3.926, 10.514], [3.149, 10.39, 9.943], [5.134, 8.141, 11.25], [9.711, 10.17, 9.097], [1.372, 5.433, 5.158], [4.016, 4.548, 5.038], [2.956, 5.472, 7.251], [5.168, 4.098, 7.325], [2.117, 0.875, 7.655], [10.042, 0.036, 13.508], [3.246, 7.139, 5.218], [9.157, 5.873, 8.283], [7.824, 10.194, 15.049], [4.181, 7.451, 23.962], [7.904, 7.016, 16.069], [0.683, 10.265, 23.917], [6.033, 10.221, 19.828], [0.077, 1.213, 19.201], [0.683, 3.645, 22.427], [4.183, 8.897, 22.44], [1.873, 10.036, 14.747], [5.935, 5.06, 21.945], [2.491, 4.682, 19.58], [5.747, 5.281, 13.681], [2.415, 4.121, 14.747], [4.182, 3.644, 22.429], [5.407, 5.871, 16.143], [5.257, 0.442, 15.661], [5.935, 10.31, 21.955], [0.682, 5.01, 23.902], [7.68, 10.264, 23.916], [7.685, 5.012, 23.902], [2.433, 5.059, 21.946], [0.685, 4.73, 18.031], [7.439, 1.682, 16.809], [1.699, 1.014, 18.239], [7.68, 2.207, 23.958], [7.654, 9.018, 20.25], [7.68, 7.451, 23.96], [5.449, 1.294, 18.807], [5.932, 6.307, 23.532], [7.789, 7.787, 17.956], [4.18, 2.205, 23.96], [0.683, 8.898, 22.442], [1.994, 8.305, 15.713], [5.767, 5.219, 19.924], [2.433, 2.53, 22.144], [9.433, 7.784, 22.15], [7.682, 8.898, 22.441], [9.431, 10.31, 21.96], [0.354, 7.936, 18.55], [5.932, 7.784, 22.149], [2.432, 10.311, 21.957], [9.432, 6.305, 23.532], [9.431, 1.063, 23.541], [2.432, 6.306, 23.532], [5.841, 4.081, 18.157], [9.632, 4.632, 19.348], [0.682, 2.207, 23.956], [9.367, 10.322, 19.907], [5.932, 1.059, 23.539], [10.204, 4.116, 15.732], [1.629, 3.68, 16.587], [1.192, 1.733, 16.523], [7.677, 4.324, 15.512], [0.385, 8.991, 20.287], [4.225, 3.85, 20.339], [6.504, 6.763, 18.933], [9.431, 2.532, 22.146], [4.186, 10.263, 23.914], [9.266, 9.23, 18.162], [4.183, 5.01, 23.902], [4.717, 3.152, 15.757], [0.711, 3.978, 20.369], [2.469, 2.801, 18.513], [3.467, 7.877, 18.721], [9.433, 5.059, 21.944], [5.93, 2.531, 22.145], [7.681, 3.646, 22.427], [2.433, 7.785, 22.15], [1.929, 9.371, 18.006], [7.066, 2.479, 18.711], [2.432, 1.061, 23.54], [7.749, 1.092, 19.937], [0.682, 7.451, 23.961], [4.789, 4.431, 16.789], [6.53, 9.478, 17.705], [4.362, 9.113, 20.044], [3.242, 4.87, 17.409], [6.522, 6.558, 14.896], [7.624, 3.98, 20.138], [8.73, 3.224, 15.973], [5.799, 7.914, 14.571], [1.617, 4.412, 10.898], [4.082, 6.218, 19.652], [1.479, 7.085, 14.238], [0.338, 7.56, 16.517], [0.218, 2.998, 11.847], [8.788, 3.44, 17.866], [7.89, 6.371, 13.421], [1.824, 6.776, 19.202], [3.785, 2.509, 13.722], [2.158, 5.448, 12.997], [9.293, 6.584, 18.879], [9.859, 6.166, 14.704], [5.905, 6.739, 11.551], [0.095, 4.894, 13.097], [8.829, 2.081, 14.537], [6.673, 0.156, 16.319]]}, "structure_after_r2SCAN": {"cell_angstrom": [10.5, 10.5, 29.0], "elements": "O Si Si O Si Si O O O O O O O O Si Si O Si O O Si O Si O O O O O O O O O Si Si Si Si O Si O O O O O O O O O Si Si Si O O Si O Si Si Si O O Si O Si O O O O O O O O Si O O O O Hf O Hf Hf O O Hf O O Hf O O O O O O O O O Hf O O O O Hf Hf O Hf Hf Hf O O Hf O Hf O O Hf Hf Hf O Hf O Hf Hf O Hf O O O O O O O O O O O O Hf O O Hf O O Hf Hf O O V O O O V O V O O O O O Sm O O O Sm Sm O Sm O O O V", "tags": "001111010100100111101010100001111000001110011111100001000101111000001001212112212111211222221112121212211222212222211212111111122121111222211212111111111111111111111111", "positions_angstrom": [[3.792, 8.636, 7.426], [7.759, 6.128, 5.692], [9.877, 1.296, 9.298], [5.852, 9.304, 11.976], [0.06, 8.762, 8.748], [2.364, 9.244, 10.78], [2.529, 9.743, 5.496], [4.005, 4.989, 9.588], [0.84, 8.974, 7.3], [9.66, 7.382, 8.769], [9.82, 1.981, 7.828], [0.315, 0.647, 5.808], [1.236, 8.531, 9.866], [5.934, 2.507, 5.402], [5.158, 8.145, 8.167], [6.282, 0.358, 11.686], [8.786, 2.382, 10.216], [3.172, 1.124, 8.865], [5.258, 1.332, 12.389], [5.305, 6.587, 7.784], [1.144, 0.193, 13.334], [7.894, 6.068, 7.304], [6.642, 5.635, 12.299], [7.062, 10.428, 5.356], [6.429, 3.102, 9.368], [6.581, 5.103, 5.244], [7.075, 1.338, 7.554], [5.059, 8.904, 5.119], [7.426, 7.683, 5.284], [5.251, 8.528, 9.664], [3.456, 8.109, 11.386], [6.384, 0.608, 10.066], [7.748, 3.67, 10.083], [0.003, 4.905, 5.831], [1.467, 10.311, 6.581], [2.9, 5.617, 5.626], [6.392, 8.9, 7.424], [5.436, 4.038, 5.71], [3.74, 3.803, 11.944], [7.311, 4.364, 11.512], [7.804, 0.505, 12.303], [0.161, 3.307, 5.678], [8.515, 2.015, 5.505], [1.468, 1.757, 13.058], [1.633, 9.818, 12.075], [0.607, 1.518, 10.254], [3.028, 2.518, 9.644], [8.568, 0.54, 13.721], [6.09, 1.583, 8.805], [7.073, 1.446, 5.936], [10.377, 5.223, 7.43], [4.625, 1.343, 8.134], [3.629, 8.592, 5.79], [8.654, 4.867, 9.444], [6.535, 8.962, 5.785], [9.963, 1.967, 6.208], [4.356, 5.309, 8.049], [3.521, 7.825, 16.579], [9.2, 5.596, 5.11], [3.121, 3.896, 10.446], [3.154, 10.383, 9.93], [5.107, 8.126, 11.192], [9.689, 10.144, 9.073], [1.372, 5.433, 5.158], [4.016, 4.548, 5.038], [2.956, 5.472, 7.251], [5.168, 4.098, 7.325], [2.117, 0.875, 7.655], [10.044, -0.117, 13.548], [3.246, 7.139, 5.218], [9.157, 5.873, 8.283], [7.688, 10.197, 14.832], [3.927, 7.481, 23.596], [7.693, 7.058, 15.894], [0.429, 10.296, 23.551], [5.788, 10.314, 19.464], [-0.173, 1.277, 18.855], [0.429, 3.676, 22.061], [3.929, 8.927, 22.074], [2.02, 10.206, 14.612], [5.681, 5.091, 21.579], [2.236, 4.747, 19.286], [5.586, 5.338, 13.484], [2.344, 4.144, 14.602], [3.928, 3.675, 22.063], [5.199, 5.916, 15.876], [5.081, 0.503, 15.268], [5.681, 10.341, 21.589], [0.428, 5.041, 23.536], [7.426, 10.295, 23.55], [7.431, 5.042, 23.536], [2.179, 5.09, 21.58], [0.431, 4.843, 17.713], [7.253, 1.722, 16.451], [1.438, 1.045, 17.886], [7.426, 2.237, 23.592], [7.396, 9.053, 19.849], [7.426, 7.482, 23.594], [5.229, 1.357, 18.383], [5.678, 6.337, 23.166], [7.522, 7.869, 17.765], [3.926, 2.235, 23.594], [0.429, 8.929, 22.076], [1.968, 8.451, 15.556], [5.497, 5.265, 19.588], [2.179, 2.561, 21.778], [9.179, 7.814, 21.784], [7.428, 8.928, 22.074], [9.177, 10.341, 21.594], [0.121, 7.97, 18.23], [5.678, 7.814, 21.783], [2.178, 10.342, 21.591], [9.178, 6.336, 23.166], [9.177, 1.094, 23.175], [2.178, 6.337, 23.166], [5.624, 4.151, 17.842], [9.384, 4.687, 19.028], [0.428, 2.238, 23.59], [9.132, 10.387, 19.546], [5.678, 1.09, 23.172], [10.013, 4.192, 15.408], [1.389, 3.719, 16.322], [0.867, 1.782, 16.205], [7.465, 4.283, 15.17], [0.153, 9.065, 19.935], [3.981, 3.867, 19.967], [6.133, 6.859, 18.613], [9.177, 2.562, 21.78], [3.932, 10.293, 23.548], [9.047, 9.287, 17.822], [3.929, 5.041, 23.536], [4.635, 3.15, 15.554], [0.45, 3.991, 20.014], [2.198, 2.825, 18.168], [3.258, 7.909, 18.507], [9.179, 5.09, 21.578], [5.676, 2.562, 21.779], [7.427, 3.676, 22.061], [2.179, 7.816, 21.784], [1.749, 9.404, 17.687], [6.843, 2.537, 18.332], [2.178, 1.092, 23.173], [7.497, 1.147, 19.577], [0.428, 7.482, 23.595], [4.553, 4.486, 16.497], [6.277, 9.549, 17.38], [4.127, 9.202, 19.756], [3.025, 4.914, 17.181], [6.371, 6.625, 14.702], [7.383, 4.026, 19.785], [8.572, 3.25, 15.65], [5.637, 7.981, 14.37], [1.639, 4.458, 10.792], [3.801, 6.273, 19.498], [1.528, 7.272, 14.054], [0.23, 7.698, 16.223], [0.098, 3.115, 11.802], [8.59, 3.479, 17.524], [7.736, 6.436, 13.249], [1.577, 6.817, 18.91], [3.739, 2.287, 13.612], [2.306, 5.575, 12.844], [9.036, 6.651, 18.594], [9.798, 6.382, 14.46], [5.85, 6.691, 11.331], [0.133, 5.109, 12.9], [8.78, 2.072, 14.229], [6.47, 0.203, 16.006]]}, "notes_on_the_results": {"known_limit": "Where our DFT code holds a lanthanide's 4f shell in the core, it uses pslibrary's PAW files with an added f projector. That projector was set by agreement with VASP, so a repeat in VASP isn't wholly independent. "}, "run_times": ["melt and quench of 2 cells with the learned potential PET-MAD, 64 runs (168 atoms): 2,203 to 5,305 s each on 4 vCPUs (AMD EPYC, Intel Xeon).", "r²SCAN relaxation in our DFT code, 128 runs (168 atoms): 153 to 782 s each on 16 vCPUs (AMD EPYC, Intel Xeon).", "HSE06 single point in our DFT code, 4 runs (168 atoms): 536 to 917 s each on 16 vCPUs (AMD EPYC)."]}